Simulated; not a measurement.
{"formula": "La9Sb16Br3", "space_group": "P6_3/m", "property": "Mössbauer parameters", "of": {"nucleus": "121Sb"}, "method": {"name": "r²SCAN+rVV10", "program": "dft", "known_error": "In our tests its isomer shifts missed 16 measured ones by 0.5 mm/s on average, and its quadrupole couplings missed 83 measured ones of various elements, three of them Sb's, by 10% in the median."}, "notes": ["The parameters are for atoms at rest. Velocities are for the γ ray of 37.13 keV. The coupling is eQVzz, for the ground level's tabulated quadrupole moment Q of −543 mb (Stone, IAEA, INDC(NDS)-0833, 2021). A site's number counts its element's sites in the structure's order.", "The isomer shift is against InSb, from the density at the nucleus by a straight line that is fitted to the measured shifts of 16 sites. In our tests that line put InSb itself at +0.47 mm/s, and not at zero. How well it ranks similar crystals hasn't been tested.", "Spin–orbit coupling is left out, which can move the gradients at and beside Sb. In our tests it moved some heavy elements' by next to nothing, and Bi's in Bi₂Se₃ by over half."], "caution": "The crystal's structure or ground state is in some doubt; see the notes after the results.", "structure": {"cell": {"a": 21.373, "c": 4.32}, "sites": [["La", "6h", 0.0068, 0.4006, 0.25], ["La", "6h", 0.0936, 0.2449, 0.25], ["La", "6h", 0.5416, 0.2328, 0.25], ["Sb", "2c", "1/3", "2/3", 0.25], ["Sb", "6h", 0.0119, 0.7263, 0.25], ["Sb", "6h", 0.1034, 0.5865, 0.25], ["Sb", "6h", 0.1775, 0.4278, 0.25], ["Sb", "6h", 0.357, 0.1319, 0.25], ["Sb", "6h", 0.5083, 0.3711, 0.25], ["Br", "6h", 0.1478, 0.0504, 0.25]], "relaxed_in": "r²SCAN+rVV10", "starting_structure": "a measured one from the Crystallography Open Database"}, "values": {"sites": {"Sb1": {"isomer_shift_mm_per_s": 1.05, "quadrupole_coupling_mm_per_s": 0.43, "Vzz_1e21_V_per_m2": -0.99, "asymmetry": 0, "Vzz_axis": "along c"}, "Sb2": {"isomer_shift_mm_per_s": 0.25, "quadrupole_coupling_mm_per_s": 10.16, "Vzz_1e21_V_per_m2": -23.2, "asymmetry": 0.34, "Vzz_axis": "at right angles to c"}, "Sb3": {"isomer_shift_mm_per_s": 0.22, "quadrupole_coupling_mm_per_s": 11.02, "Vzz_1e21_V_per_m2": -25.1, "asymmetry": 0.25, "Vzz_axis": "at right angles to c"}, "Sb4": {"isomer_shift_mm_per_s": -0.32, "quadrupole_coupling_mm_per_s": 13.6, "Vzz_1e21_V_per_m2": -31.0, "asymmetry": 0.04, "Vzz_axis": "at right angles to c"}, "Sb5": {"isomer_shift_mm_per_s": -2.01, "quadrupole_coupling_mm_per_s": 23.06, "Vzz_1e21_V_per_m2": -52.6, "asymmetry": 0.09, "Vzz_axis": "at right angles to c"}, "Sb6": {"isomer_shift_mm_per_s": -1.94, "quadrupole_coupling_mm_per_s": 23.89, "Vzz_1e21_V_per_m2": -54.5, "asymmetry": 0.1, "Vzz_axis": "at right angles to c"}}, "mean_isomer_shift_mm_per_s": -0.65}, "ground_state": {"method": "r²SCAN+rVV10", "program": "dft", "energy_above_hull_meV_per_atom": 0, "magnetic_order": "none"}, "notes_on_the_results": {"notes": ["By Löwdin's projections, Sb4's valence shell holds 1.64 s and 3.53 p electrons, of which the p orbital along the axis of Vzz holds 1.39 electrons, and the two across it 1.07 each on average; Sb5's valence shell holds 1.70 s and 3.25 p electrons, of which the p orbital along the axis of Vzz holds 1.41 electrons, and the two across it 0.92 each on average; Sb6's valence shell holds 1.68 s and 3.23 p electrons, of which the p orbital along the axis of Vzz holds 1.41 electrons, and the two across it 0.91 each on average. These counts move charge from anions to cations, so they compare only between sites with like neighbours, and to about 0.03 electron. In our tests such counts followed large changes of a gradient, but not always those of about 10%. In a few test crystals an s electron was worth about −19 mm/s of shift, and a p electron +1.", "The remaining notes are on the crystal's structure and ground state.", "The ground state's band edges weren't searched for again with spin–orbit coupling, so its gap with that may be too wide.", "In r²SCAN+rVV10, a gap as narrow as this crystal's is often half the real one, or less."]}, "run_times": {"this_property": ["r²SCAN+rVV10 single point with electric field gradients (56 atoms, 36 k-points): 1.9 min on 16 vCPUs (Intel Xeon).", "r²SCAN+rVV10 single point (56 atoms, 36 k-points): 2.3 min on 16 vCPUs (Intel Xeon).", "Together these used 67 vCPU-minutes."]}}